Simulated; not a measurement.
{"formula": "Sn5Se7", "space_group": "C2/m", "property": "vacancy", "of": {"defect": "Se vacancy", "site": ["Se", "2d", 0, 0.5, 0.5], "charge": 0}, "method": {"name": "r²SCAN+rVV10 supercell, relaxed in a fixed cell", "program": "dft", "known_error": "In 25 pure metals the vacancy's energy was 0.3 eV from the measured one on average and up to 1.1 eV off; no alloy or metallic compound was checked, and of magnetic compounds only two oxides, whose O vacancies were 0.3 and 0.9 eV too high."}, "notes": ["It is in a supercell of 60 atoms that repeats every 12.0 Å.", "Its cell was run without spin, so no moment was looked for.", "In the compound the chemical potential of Se is at most its element's, and wherever it is lower, the vacancy costs less by as much.", "An element's sites are numbered in the order in which the structure lists them.", "The values leave out spin–orbit coupling."], "structure": {"cell": {"a": 13.222, "b": 4.012, "c": 12.471, "beta": 104.15}, "sites": [["Sn", "2a", 0, 0, 0], ["Sn", "4i", 0.1245, 0, 0.4388], ["Sn", "4i", 0.3349, 0, 0.1815], ["Se", "2d", 0, 0.5, 0.5], ["Se", "4i", 0.0131, 0, 0.7879], ["Se", "4i", 0.2697, 0, 0.6378], ["Se", "4i", 0.3523, 0, 0.9609]], "relaxed_in": "r²SCAN+rVV10", "starting_structure": "a calculated one from the Alexandria database"}, "values": {"formation_energy_with_its_atom_put_in_its_element_eV": 0.99, "the_same_with_no_atom_moved_eV": 1.39, "element_as": "trigonal Se (space group P3_121)", "change_of_net_moment_muB": null}, "ground_state": {"method": "r²SCAN+rVV10", "program": "dft", "energy_above_hull_meV_per_atom": 28, "magnetic_order": "none"}, "notes_on_the_results": {"notes": ["Of the sites that DFT relaxed, the cheapest is Se1.", "Relaxing moves the nearest atoms: 4 Sn by 0.14 Å inwards.", "A learned potential (PET-OMat) gave DFT its first guesses, and found no other low minimum by pushing the atoms around this vacancy. Also relaxed: Se4, 0.16 eV higher (its largest move is Sn's 0.93 Å and its shortest new contact is Se–Sn at 2.88 Å); Se2, 0.40 eV higher (its largest move is Sn's 0.43 Å and its shortest new contact is Se–Sn at 2.89 Å); Se3, 0.41 eV higher (its largest move is Sn's 0.23 Å). That comparison is only on the relaxation's coarser k-points."]}, "run_times": {"this_property": ["The learned potential PET-OMat, relaxations of a supercell with a vacancy (59 atoms, 4 defect positions): 90 s on 16 vCPUs (AMD EPYC).", "r²SCAN+rVV10 relaxation in a fixed cell, 10 runs (12 k-points): from 54 s (59 atoms, 5 steps) to 5.0 min (59 atoms, 12 steps) on 16 vCPUs (AMD EPYC), summing to 20 min.", "r²SCAN+rVV10 single point, 6 runs: from 29 s (59 atoms, 12 k-points) to 2.2 min (59 atoms, 96 k-points) on 16 vCPUs (AMD EPYC), summing to 5.1 min.", "r²SCAN+rVV10 single point (12 atoms, 60 k-points): 13 s on 4 vCPUs (AMD EPYC).", "Together these used 7.1 vCPU-hours.", "Its runs, timed or not, include those on the perfect crystal, but not any shared ones behind its element's energy."]}}